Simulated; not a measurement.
{"formula": "La2MgAg4Al3", "space_group": "P-4m2", "property": "plasma frequency and Fermi velocity", "method": {"name": "r²SCAN", "program": "The DFT code and BoltzTraP2 26.3.1", "known_error": "In our tests on 28 metals, its plasma frequencies missed the measured ones by 13% in the median and were mostly too high, most of all in the magnets Fe and FeSn, at 1.7 and 2.6 times the measured."}, "notes": ["BoltzTraP2 interpolated the bands from 605 irreducible k-points. The sums over the Fermi surface are at 300 K, without spin–orbit coupling. The plasma frequency is Drude's, unscreened. All electrons are taken to have one mean free path λ, which isn't calculated. Correlations that make electrons heavier are left out.", "These are the figures of the magnetic order that is given, and can change much with that order."], "caution": "The crystal's structure or ground state is in some doubt; see the notes after the results.", "values": {"plasma_frequency_eV": 3.94, "rms_fermi_velocity_1e5_m_per_s": 4.45, "resistivity_times_mean_free_path_1e-16_ohm_m2": 15.8, "lowest_plasma_frequency_eV": 3.19, "highest_plasma_frequency_eV": 4.27, "resistivity_times_mean_free_path_along_best_axis_1e-16_ohm_m2": 13.5, "resistivity_times_mean_free_path_along_worst_axis_1e-16_ohm_m2": 24.0, "spin_polarisation_of_current_percent": 10}, "structure": {"cell": {"a": 4.554, "c": 10.593}, "sites": [["La", "2g", 0, 0.5, 0.2599], ["Mg", "1a", 0, 0, 0], ["Ag", "1c", 0.5, 0.5, 0.5], ["Ag", "1d", 0, 0, 0.5], ["Ag", "2g", 0, 0.5, 0.8675], ["Al", "1b", 0.5, 0.5, 0], ["Al", "2g", 0, 0.5, 0.628]], "relaxed_in": "r²SCAN", "starting_structure": "a calculated one from the Alexandria database"}, "ground_state": {"method": "r²SCAN", "program": "dft", "energy_above_hull_meV_per_atom": 42, "magnetic_order": "ferromagnetic", "kind_of_order_is_decided_in_this_method": false}, "notes_on_the_results": {"notes": ["The plasma frequency is 4.27 eV in the ab plane and 3.19 along c, with a root mean square of 3.94.", "The resistivity times λ is 13.5 × 10⁻¹⁶ Ω m² in the ab plane and 24.0 along c, with a harmonic mean of 15.8.", "The mean plasma frequency is 2.92 eV for the majority spin and 2.65 eV for the minority spin, which add in squares. In these sums the two spins have 0.36 and 0.30 states per eV and atom, with root-mean-square velocities of 4.44 and 4.45 × 10⁵ m/s. With one relaxation time, the current's spin polarisation is 10%, in favour of the majority spin.", "The remaining notes are on the crystal's structure and ground state.", "DFT often gives a metal weak moments that the real one lacks, so this one's may not be real."]}, "run_times": {"this_property": ["r²SCAN single point with band energies, 7 runs (10 atoms, 384 k-points, spin-polarised): from 20 s (bands at 40 k-points) to 77 s (bands at 605 k-points) on 16 vCPUs (AMD EPYC), summing to 6.1 min.", "BoltzTraP2, band interpolation and Boltzmann transport, 4 runs (10 atoms, 16 bands): from 7 s (40 irreducible k-points) to 10 s (605 irreducible k-points) on 4 vCPUs (AMD EPYC), summing to 33 s.", "Together these used 1.7 vCPU-hours."]}}